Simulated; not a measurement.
{"formula": "Yb2Ti2O7", "space_group": "Fd-3m", "property": "relaxed structure and ground state", "method": {"name": "PBE+D3", "program": "dft", "in_general": "The crystal is relaxed with density functional theory in a plane-wave PAW code, using PBE+D3, with spin. That is PBE, a GGA functional, with the D3(BJ) correction for dispersion forces. DFT starts from a learned potential's guess (PET-MAD or PET-OMat) where that lies near the starting structure, and from the starting structure too where the guess goes far. A few collinear magnetic orders are tried wherever a moment survives, and the relaxation keeps the starting symmetry unless such an order lowers it. All this is at 0 K, for perfectly ordered crystals, without zero-point energy, spin–orbit coupling or a Hubbard U.", "caveats": ["The ground state's runs didn't search the filling of the open d or f shell, so a state of lower energy, perhaps with a gap, may have been missed."]}, "notes": ["Yb's 4f electrons are in the valence. Functionals often place such levels poorly, and we haven't tested PBE+D3 on them."], "structure": {"origin_choice": 2, "cell": {"a": 10.05}, "sites": [["Yb", "16c", 0, 0, 0], ["Ti", "16d", 0.5, 0.5, 0.5], ["O", "8a", 0.125, 0.125, 0.125], ["O", "48f", 0.4193, 0.125, 0.125]], "relaxed_in": "PBE+D3", "starting_structure": "a measured one from the Crystallography Open Database", "before_relaxation": {"space_group": "Fd-3m", "origin_choice": 2, "cell": {"a": 10.034}, "sites": [["Yb", "16c", 0, 0, 0], ["Ti", "16d", 0.5, 0.5, 0.5], ["O", "8a", 0.125, 0.125, 0.125], ["O", "48f", 0.419, 0.125, 0.125]]}}, "values": {"volume_Å3_per_atom": 11.54, "density_g_per_cm3": 7.25, "formation_energy_eV_per_atom": -3.105, "band_gap_eV": 0.0, "magnetic_order": "ferromagnetic", "net_spin_moment_μB_per_formula_unit": 2.0, "largest_atomic_spin_moment_μB": 0.78}, "measured": ["Measured at 293 K: a = 10.034 Å (Uno et al., Journal of the Ceramic Society of Japan 126, 341, 2018; COD 1549366). The relaxed volume is 0.5% larger. In the measured cell, the relaxed fractional coordinates put every atom within 0.01 Å of its measured place."], "notes_on_the_results": {"notes": ["Relaxed Yb₂Ti₂O₇: space group Fd-3m, 22 atoms in the primitive cell, 11.54 Å³ per atom, 7.25 g/cm³", "Neighbours: Yb has 8 O (2 at 2.18 and 6 at 2.46 Å, the nearest two 180° apart). Ti has 6 O at 1.95 Å [TiO₆ octahedron, angles 83 to 97°]. O1 has 4 Yb at 2.18 Å. O2 has 2 Ti at 1.95 Å (131° apart) and 2 Yb at 2.46 Å. The shortest Yb–Yb distance is 3.55 Å, Yb–Ti 3.55 Å and Ti–Ti 3.55 Å.", "Formation energy: −3.105 eV per atom, from fcc Yb (space group Fm-3m), ω-Ti (space group P6/mmm; PBE+D3 puts this form 15 meV per atom lower than hcp Ti) and O₂ molecules.", "Magnetism: ferromagnetic, with a net moment of 2.00 μB per formula unit (μ₀M = 0.184 T). The moments within atomic spheres, whose radii are about 0.4 of each atom's shortest bond and so grow with it, are Yb 0.78, O1 0.11, O2 0.05 μB.", "This is the lowest state found from 14 collinear starts. On the structure relaxed from parallel spins, rougher runs with fewer k-points give the states these energies in meV per Yb, by the share of Yb–Yb pairs that are opposed: parallel, 0; 1/3 at 3.55 Å and 2/3 at 6.15 Å, +4.4; 2/3 at 3.55 Å and 1/3 at 6.15 Å, +5.6; 2/3 at 3.55 Å and 2/3 at 6.15 Å, +5.8. With the full k-points, and relaxed only where that promised a gain, the best other state lies 4.4 meV per Yb higher. The list leaves out the state without moments, which lies at +166.", "Band gap (PBE+D3): none, so it is a metal. The density of states at the Fermi level, averaged over about 0.1 eV, is 0.70 per eV per atom. Its spin polarisation is 100%, in favour of the minority spin. It is a half-metal: the majority spin has a gap of 2.75 eV, with the Fermi level 0.24 eV above the gap's lower edge."]}, "run_times": {"this_calculation": ["PBE+D3 single point, 17 runs: from 4 s (22 atoms, 4×4×4 k-mesh, light settings) to 1.9 min (22 atoms, 4×4×4 k-mesh, spin-polarised, light settings) on 4 vCPUs, summing to 12 min.", "PBE+D3 single point (44 atoms, 216 k-points, spin-polarised): 4.0 min on 16 vCPUs (AMD EPYC).", "PBE+D3 relaxation (22 atoms, 6×6×6 k-mesh, spin-polarised, 5 steps): 2.2 min on 16 vCPUs (Intel Xeon).", "PBE+D3 single point with band energies, 2 runs (22 atoms, 432 k-points, spin-polarised): 17 s (bands at 2 k-points) and 45 s (bands at 45 k-points) on 16 vCPUs.", "s-dftd3, D3 dispersion energies at several volumes (22 atoms): 1 s on 4 vCPUs (Intel Xeon).", "Together these used 2.8 vCPU-hours."]}}